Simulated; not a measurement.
{"formula": "Hf2TiRh", "space_group": "P4/mmm", "property": "magnetic ground state among collinear orders", "method": {"name": "r²SCAN", "program": "dft", "known_error": "On metals with no moment on V to Ni or in an f shell in our tests, it told rightly whether a magnet has a net moment or is an antiferromagnet in 4 of 7, gave moments to 7 of 18 that have no magnetic order, and made weak magnets' moments several times too large. Its competing phases and elements may have used any of our builds. Put on one zero, their energies agreed within 0.13 meV per atom in nine of ten, but about one magnetic run in fifty ended in another state."}, "notes": ["The moments are spins alone, and a site's is that within a sphere whose radius is about 0.4 of its atom's shortest bond.", "The values with spin–orbit coupling rest on a further run, with no atom moved and the spins started along c. All the others leave it out.", "r²SCAN can give a metal moments that are too large, or that the real one lacks, and can choose the wrong order."], "caution": "Some of these results are doubtful; see the notes after them.", "values": {"magnetic_order": "antiferromagnetic", "kind_of_order_is_decided_in_this_method": true, "net_moment_μB_per_formula_unit": 0.0, "site_moments_μB": {"Ti": [1.44, -1.44]}, "with_spin_orbit": {"sizes_of_spin_moments_μB": {"Ti": 1.42}}, "without_it_on_the_same_k_points": {"sizes_of_spin_moments_μB": {"Ti": 1.43}}, "list_of_orders": [{"order": "the ground state's order (spins opposed in all of the Ti–Ti pairs at 3.39 Å and none at 4.64 Å)", "energy_meV_per_magnetic_atom": -132}, {"order": "spins opposed in all of the Ti–Ti pairs at 3.39 Å and 1/4 at 4.64 Å", "energy_meV_per_magnetic_atom": -122}, {"order": "spins opposed in all of the Ti–Ti pairs at 3.39 Å and half at 4.64 Å", "energy_meV_per_magnetic_atom": -101}, {"order": "spins opposed in half of the Ti–Ti pairs at 3.39 Å and none at 4.64 Å", "energy_meV_per_magnetic_atom": -49}, {"order": "parallel spins", "energy_meV_per_magnetic_atom": 0}]}, "structure": {"cell": {"a": 4.683, "c": 3.337}, "sites": [["Hf", "2e", 0, 0.5, 0.5], ["Ti", "1a", 0, 0, 0], ["Rh", "1c", 0.5, 0.5, 0]], "relaxed_in": "r²SCAN", "starting_structure": "a calculated one from the Alexandria database"}, "ground_state": {"method": "r²SCAN", "program": "dft", "energy_above_hull_meV_per_atom": 45}, "notes_on_the_results": {"notes": ["By their coarse meshes of k-points, the list's energies can be several meV off.", "Spins are opposed in all of the Ti–Ti pairs at 3.34 Å and in none at 4.68 Å. The spins form alternating (001) layers, 3.3 Å apart.", "This is the lowest state found from 11 collinear starts. The list's distances and energies, per Ti, are from rougher runs with fewer k-points, on the structure relaxed from parallel spins. With the two compared states relaxed and with the full k-points, this state lies 137 meV per Ti below parallel spins. The list leaves out further states, from −44 up."]}}